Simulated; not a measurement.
{"formula": "MnAu3Zn", "space_group": "P2_1/m", "property": "magnetic ground state among collinear orders", "method": {"name": "r²SCAN", "program": "dft", "known_error": "On metals of V to Ni other than oxides and halides in our tests, it told rightly whether a magnet has a net moment or is an antiferromagnet in 82 of 96, made strong magnets' net moments 14% too large on average, and gave moments to 13 of 22 that have no magnetic order. Its competing phases and elements may have used any of our builds. Put on one zero, their energies agreed within 0.13 meV per atom in nine of ten, but about one magnetic run in fifty ended in another state."}, "notes": ["The moments are spins alone, and a site's is that within a sphere whose radius is about 0.4 of its atom's shortest bond.", "A label such as Au1 counts that element's sites, in the structure's order.", "The values with spin–orbit coupling rest on a further run, with no atom moved and the spins started along c. All the others leave it out.", "Plain r²SCAN's moments in the antiferromagnetic metals that we tested were about right where the measured ones are large, but 1 to 2 μB too high where those are about 2 μB or less. Plain r²SCAN also gives moments, small or large, to many metals that have no magnetic order."], "caution": "Some of these results are doubtful; see the notes after them.", "values": {"magnetic_order": "antiferromagnetic", "kind_of_order_is_decided_in_this_method": true, "net_moment_μB_per_formula_unit": 0.0, "site_moments_μB": {"Mn": [4.18, -4.18], "Au1": [0.03, -0.03]}, "with_spin_orbit": {"sizes_of_spin_moments_μB": {"Mn": 4.17}}, "without_it_on_the_same_k_points": {"sizes_of_spin_moments_μB": {"Mn": 4.18}}, "list_of_orders": [{"order": "parallel spins", "energy_meV_per_magnetic_atom": 0}, {"order": "spins opposed in 1/4 of the Mn–Mn pairs at 4.19 Å, half at 4.69 Å, 1/4 at 4.73 Å and 1/4 at 4.97 Å", "energy_meV_per_magnetic_atom": 7.8}, {"order": "the ground state's order (spins opposed in all of the Mn–Mn pairs at 4.19 Å, none at 4.69 Å, all at 4.73 Å and all at 4.97 Å)", "energy_meV_per_magnetic_atom": 9.0}, {"order": "spins opposed in all of the Mn–Mn pairs at 4.19 Å, none at 4.69 Å, all at 4.73 Å and none at 4.97 Å", "energy_meV_per_magnetic_atom": 16.5}]}, "structure": {"cell": {"a": 4.737, "b": 4.713, "c": 7.703, "beta": 107.96}, "sites": [["Mn", "2e", 0.1229, 0.25, 0.2987], ["Au", "2e", 0.5294, 0.25, 0.113], ["Au", "2e", 0.7244, 0.25, 0.5001], ["Au", "2e", 0.9168, 0.25, 0.889], ["Zn", "2e", 0.3219, 0.25, 0.7038]], "relaxed_in": "r²SCAN", "starting_structure": "a calculated one from the Alexandria database"}, "ground_state": {"method": "r²SCAN", "program": "dft", "energy_above_hull_meV_per_atom": 21}, "notes_on_the_results": {"notes": ["By their coarse meshes of k-points, the list's energies can be several meV off.", "Spins are opposed in all of the Mn–Mn pairs at 4.33 Å and in all at 4.59 Å. The spins form alternating (001) layers, 3.0 to 4.4 Å apart.", "This is the lowest state found from 11 collinear starts. The list's distances and energies, per Mn, are from rougher runs with fewer k-points, on the structure relaxed from parallel spins. With the two compared states relaxed and with the full k-points, this state lies 9.8 meV per Mn below parallel spins. The list leaves out further states, from +17.0 up.", "This order ends lower than in the list, after a relaxation that strains the crystal by up to 1.2% and shifts atoms by up to 0.12 Å."]}}